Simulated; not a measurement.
{"formula": "C7H4CuN4O3", "space_group": "P-1", "property": "effective masses", "method": {"name": "r²SCAN+rVV10 without spin–orbit coupling or phonons, as the bare bands' conductivity masses, averaged over each edge's carriers at 300 K", "program": "The DFT code and BoltzTraP2 26.3.1"}, "notes": ["A carrier's mass is the harmonic mean over directions.", "The distance to the next band is the least at one k-point, among the states within 0.1 eV of the edge.", "A density-of-states mass is that of one band with both spins which would hold as many carriers.", "The moments are held in their order, which a real crystal may have lost at 300 K. Another order, even of nearly the same energy, can halve or double a heavy mass.", "Values are capped at 50 mₑ. A heavier mass is only rough, and the interpolation's noise can make it far too light.", "Coordinates of k are in the reciprocal axes of the conventional cell.", "The remaining notes are on the crystal's structure and ground state.", "Without a U, the gap in r²SCAN+rVV10 of a compound with moments on an open d shell can be several times too narrow.", "r²SCAN+rVV10 can choose the wrong magnetic order, or give one to a crystal that really has none."], "caution": "Some of these results are doubtful; see the notes after them.", "values": {"electron_mass_mₑ": "over 50", "electron_masses_by_direction_mₑ": {"at 5° from a": 42, "at 17° from b": "over 50", "at 9° from the normal to the ab plane": "over 50"}, "electron_density_of_states_mass_mₑ": 15, "effective_density_of_conduction_states_at_300_K_per_cm3": 1.4e+21, "conduction_bottom_at": "zone-boundary point k = (0, 0.5, 0)", "distance_to_the_next_conduction_band_of_its_spin_eV": 0.0, "distance_to_the_conduction_bottom_of_the_other_spin_eV": 2.29, "hole_mass_mₑ": 4.8, "hole_masses_by_direction_mₑ": {"at 7° from c": 2.9, "at 9° from a": 4.7, "at 9° from the normal to the ac plane": 14}, "hole_density_of_states_mass_mₑ": 3.1, "effective_density_of_valence_states_at_300_K_per_cm3": 1.3e+20, "valence_top_at": "zone-boundary point k = (0, 0.5, −0.5)", "distance_to_the_next_valence_band_of_its_spin_eV": 0.33, "distance_to_the_valence_top_of_the_other_spin_eV": 0.05}, "structure": {"cell": {"a": 6.629, "b": 8.549, "c": 8.308, "alpha": 112.26, "beta": 96.2, "gamma": 107.62}, "sites": [["Cu", "2i", 0.0923, 0.0737, 0.2385], ["C", "2i", 0.1289, 0.338, 0.8695], ["C", "2i", 0.2458, 0.5741, 0.7768], ["C", "2i", 0.2392, 0.5218, 0.9174], ["C", "2i", 0.2673, 0.4516, 0.2479], ["C", "2i", 0.3658, 0.6578, 0.0949], ["C", "2i", 0.3736, 0.6192, 0.2489], ["C", "2i", 0.4826, 0.2448, 0.5879], ["O", "2i", 0.1276, 0.8823, 0.6221], ["O", "2i", 0.2534, 0.007, 0.0463], ["O", "2i", 0.5225, 0.1824, 0.8838], ["N", "2i", -0.0388, 0.8165, 0.1751], ["N", "2i", 0.1791, 0.3144, 0.2526], ["N", "2i", 0.2552, 0.6207, 0.6626], ["N", "2i", 0.3609, 0.1341, 0.4526], ["H", "2i", 0.1641, 0.7792, 0.6254], ["H", "2i", 0.2654, -0.0124, 0.6772], ["H", "2i", 0.3344, 0.9345, 0.0703], ["H", "2i", 0.3577, 0.1039, 0.0279]], "relaxed_in": "r²SCAN+rVV10", "starting_structure": "a calculated one from the Materials Cloud three-dimensional crystals database, as copied in the data set Massive Atomic Diversity"}, "ground_state": {"method": "r²SCAN+rVV10", "program": "dft", "energy_above_hull_meV_per_atom": 337, "magnetic_order": "ferromagnetic", "kind_of_order_is_decided_in_this_method": false}, "notes_on_the_results": {"notes": ["Electrons, whose edge lies at the zone-boundary point k = (0, 0.5, 0): 42.2 mₑ at 5° from a, 68 at 17° from b and 280 at 9° from the normal to the ab plane, with a harmonic mean of 71. Their density-of-states mass, that of one band with both spins which would hold as many carriers as all their valleys do, is 14.6 mₑ. At the edge's own wavevector, the next band of its spin lies 0.06 eV higher. Among the states within 0.1 eV of the edge, that vertical distance falls to zero. The other spin's edge lies about 2.29 eV higher.", "HSE06 puts the conduction bottom at Γ, so the electrons' masses may differ from these.", "The gap of these bands, 0.71 eV, is well under HSE06's, 2.49, but HSE06 can overstate the gaps of such compounds, so either may be the nearer.", "The remaining notes are on the crystal's structure and ground state.", "The magnetic order is undecided, since the lowest states are too close to rank with confidence."], "on_the_method": {"known_error": "We have no test on magnets or on bands as narrow as its electrons' and holes', whose masses depend strongly on the functional, and whose real carriers often hop as small polarons."}}, "run_times": {"this_property": ["r²SCAN+rVV10 single point with band energies, 4 runs (38 atoms, 120 k-points, spin-polarised): from 54 s (bands at 82 k-points) to 75 s (bands at 320 k-points) on 16 vCPUs (AMD EPYC), summing to 4.3 min.", "BoltzTraP2, band interpolation and Boltzmann transport (38 atoms, 6 bands, 281 irreducible k-points): 4 s on 4 vCPUs (AMD EPYC).", "Together these used 69 vCPU-minutes."]}}